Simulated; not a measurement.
{"formula": "SnNb2O6", "space_group": "C2/c", "property": "the gap and the moments in a hybrid functional", "method": {"name": "a hybrid functional, starting from the crystal as relaxed in r²SCAN", "program": "dft", "settings": {"hybrid": "r2SCAN0"}, "run_in": "r²SCAN0", "as_run": ["The DFT code calculated the crystal as relaxed in r²SCAN, with no atom moved, in r²SCAN0, which has 25% exact exchange at every range, with the rest of exchange and correlation from r²SCAN."], "in_general": "Bands and any moments are made self-consistent in the hybrid from the ground state's magnetic order, with atoms held and without spin–orbit coupling. The less a crystal screens, the more exact exchange it needs. In our tests against 125 nonmagnetic solids' measured gaps, HSE06 was mostly nearer where PBE0 gave under 5 eV, which averaged 0.5 too wide. PBE0 was nearer above. Beyond 6.5 eV both fell short. The DFT code gives the levels and the moments, and our own scripts find the band edges among them."}, "notes": ["The DFT code calculated the crystal as relaxed in r²SCAN, with no atom moved, in r²SCAN0, which has 25% exact exchange at every range, with the rest of exchange and correlation from r²SCAN."], "structure": {"cell": {"a": 17.168, "b": 4.892, "c": 5.586, "beta": 91.4}, "sites": [["Sn", "4e", 0, 0.2273, 0.25], ["Nb", "8f", 0.1699, 0.2407, 0.6749], ["O", "8f", 0.0729, 0.0804, 0.5931], ["O", "8f", 0.1435, 0.4605, 0.9267], ["O", "8f", 0.2192, 0.0607, 0.3508]], "relaxed_in": "r²SCAN", "starting_structure": "a measured one from the Crystallography Open Database"}, "values": {"band_gap_by_r²SCAN0_in_eV": 3.37}, "notes_on_the_results": {"notes": ["Band gap (r²SCAN0): 3.37 eV, indirect, from the zone-boundary point k = (1, 0, 0) to a point near k = (0.98, 0.27, −0.14). The least direct gap is 3.51 eV, at a point near k = (0.99, 0.21, 0.05). r²SCAN's own gap is 1.93 eV, and its least direct gap is 2.04 eV. Here k is in the reciprocal axes of the conventional cell."]}, "run_times": {"this_calculation": ["r²SCAN0 single point with band energies (18 atoms, 36 k-points, bands at 6 k-points): 36 s on 16 vCPUs (Intel Xeon)."]}}